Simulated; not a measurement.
{"formula": "AgCuSnF6", "space_group": "P-31c", "property": "orbital make-up of the electronic states", "method": {"name": "r²SCAN, with Löwdin's projections of the states", "program": "our DFT code", "known_error": "In our tests on 61 crystals, our DFT code and VASP agreed within 0.05 eV on a centre and 1 point on a share nine times in ten, but another choice of orbitals often changes a share by 10 to 60% of itself, and typically moves a centre by 0.1 eV, or by 0.3 for an early metal's d and 0.7 for a metal's p."}, "notes": ["Our DFT code projects the states on free atoms' orbitals, made orthogonal by Löwdin's method, and our own script averages over energy, so counts and shares are approximate.", "A shell's centre is the mean energy of the middle 80% of its filled states, over all its element's atoms, and its marks are the means around their 10% and 90% points. Its count includes its share of the bonds, so a formally empty shell has one too.", "What a shell has below the lowest energy that is counted, as in the 2s bands of N, O and F, is left out, so its count can be short.", "Energies are from the Fermi level, and states are counted down to −12 eV, or −17 for Sn 5s. A shell may have gaps between its marks, so its centre is a mean and needn't be a level. Weight in a distant band can pull a mark far out, and the centre too.", "Densities of states are of both spins, and are converged to about 5%, except beside narrow peaks and in dips. Those at the Fermi level are averaged over about 0.1 eV, so beside a steep edge they take in its tail.", "The rest of the states lies in shells that aren't named, such as most elements' outer s, or in no orbital, as between the atoms. Most metals' empty p shells aren't projected on, so their neighbours' counts and shares take in part of that weight.", "These states are calculated without spin–orbit coupling, which would split Sn 5p.", "The remaining notes are on the crystal's structure and ground state.", "Without a U, r²SCAN can turn an insulating oxide or halide with moments into a metal.", "r²SCAN can give a metal moments that are too large, or that the real one lacks, and can choose the wrong order."], "caution": "The crystal's structure or ground state is in some doubt; see the notes after the results.", "values": {"filled_shells": {"Ag 4d": {"electrons_per_atom": 10.0, "centre_eV": -2.87, "lower_mark_eV": -3.9, "upper_mark_eV": -2.4}, "Cu 3d": {"electrons_per_atom": 9.9, "centre_eV": -0.44, "lower_mark_eV": -1.0, "upper_mark_eV": 0.0}, "Sn 5s": {"electrons_per_atom": 0.6, "centre_eV": -10.26, "lower_mark_eV": -10.3, "upper_mark_eV": -7.0}, "Sn 5p": {"electrons_per_atom": 0.7, "centre_eV": -8.0, "lower_mark_eV": -8.3, "upper_mark_eV": -6.2}, "F 2p": {"electrons_per_atom": 5.6, "centre_eV": -6.61, "lower_mark_eV": -8.3, "upper_mark_eV": -5.7}}, "states_at_the_fermi_level_per_eV_per_atom": null, "mean_states_per_eV_per_atom_in_ranges_from_the_fermi_level": {"−1.5 to 0 eV": 0.74, "−0.3 to 0 eV": 1.48, "0 to 0.3 eV": 0.052, "0 to 1.5 eV": 0.07}, "shares_at_the_fermi_level_percent": {"Cu 3d": 90, "F 2p": 6, "Sn 5s": 1, "the rest": 3}, "states_at_the_fermi_level_per_eV_per_atom_of_its_element": null}, "structure": {"cell": {"a": 5.628, "c": 9.811}, "sites": [["Ag", "2b", 0, 0, 0], ["Cu", "2c", "1/3", "2/3", 0.25], ["Sn", "2d", "2/3", "1/3", 0.25], ["F", "12i", 0.0307, 0.3803, 0.6384]], "relaxed_in": "r²SCAN", "starting_structure": "a calculated one from the Alexandria database"}, "ground_state": {"method": "r²SCAN", "program": "our DFT code", "energy_above_hull_meV_per_atom": 120, "magnetic_order": "ferromagnetic", "kind_of_order_is_decided_in_this_method": false}, "notes_on_the_results": {"notes": ["No value is given for the states at the Fermi level, since the states vary too steeply with energy there for an average to describe them.", "Within 1.5 eV of the Fermi level the density of states, per eV and atom and averaged over about 0.1 eV, is highest (3.41) at −0.60 eV. It stays above half of that from −0.68 to −0.53 eV. Unaveraged, it is under 0.002, as in a gap or a very light band, from about −2.33 to −0.68 eV.", "The remaining notes are on the crystal's structure and ground state.", "The magnetic order is undecided, since the lowest states are too close to rank with confidence."]}, "run_times": {"this_property": ["Our DFT code, r²SCAN single point with density of states (18 atoms, 196 k-points, 1,372-point k-mesh for the density of states, spin-polarised): 74 s on 16 vCPUs (AMD EPYC)."]}}